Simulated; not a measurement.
{"formula": "Rb3Tl2Cl3F2", "space_group": "I4/mmm", "property": "effective masses", "method": {"name": "r²SCAN+rVV10 without spin–orbit coupling or phonons, as the bare bands' conductivity masses, averaged over each edge's carriers at 300 K", "program": "The DFT code and BoltzTraP2 26.3.1", "known_error": "We have no test on bands as narrow as its holes', whose masses depend strongly on the functional, and whose real carriers often hop as small polarons, while in our tests the electrons' masses of 12 semiconductors were 8% off HSE06's."}, "notes": ["A carrier's mass is the harmonic mean over directions.", "The distance to the next band is the least at one k-point, among the states within 0.1 eV of the edge.", "Spin–orbit coupling on its heavy atoms can change the masses markedly.", "Values are capped at 50 mₑ. A heavier mass is only rough, and the interpolation's noise can make it far too light.", "Coordinates of k are in the reciprocal axes of the conventional cell.", "The remaining notes are on the crystal's structure and ground state.", "Without spin–orbit coupling, the gap in r²SCAN+rVV10 of a halide of Tl or Pb is typically about 10% too narrow.", "With spin–orbit coupling a gap in r²SCAN+rVV10 is usually too narrow, so it needn't be nearer the real one than the gap without."], "caution": "Some of these results are doubtful; see the notes after them.", "values": {"electron_mass_mₑ": 1.3, "electron_masses_by_direction_mₑ": {"in the ab plane": 0.85, "along c": "over 50"}, "electron_density_of_states_mass_mₑ": 4.3, "effective_density_of_conduction_states_at_300_K_per_cm3": 2.2e+20, "conduction_bottom_at": "near k = (0.48, 0, 0.96)", "distance_to_the_next_conduction_band_eV": 0.0, "hole_mass_mₑ": 4.0, "hole_masses_by_direction_mₑ": {"in the ab plane": 3.3, "along c": 6.3}, "hole_density_of_states_mass_mₑ": 7.4, "effective_density_of_valence_states_at_300_K_per_cm3": 5e+20, "valence_top_at": "zone-boundary point k = (0.5, 0.5, 0)", "distance_to_the_next_valence_band_eV": 0.0}, "structure": {"cell": {"a": 4.526, "c": 32.451}, "sites": [["Rb", "2a", 0, 0, 0], ["Rb", "4e", 0, 0, 0.398], ["Tl", "4e", 0, 0, 0.2121], ["Cl", "2b", 0, 0, 0.5], ["Cl", "4e", 0, 0, 0.0998], ["F", "4d", 0, 0.5, 0.25]], "relaxed_in": "r²SCAN+rVV10", "starting_structure": "a calculated one from the Alexandria database"}, "ground_state": {"method": "r²SCAN+rVV10", "program": "dft", "energy_above_hull_meV_per_atom": 82, "magnetic_order": "none"}, "notes_on_the_results": {"notes": ["Electrons, whose edge lies at a point near k = (0.48, 0, 0.96): 0.85 mₑ in the ab plane and 76 along c, with a harmonic mean of 1.27. Their density-of-states mass, with all bands and valleys, is 4.25 mₑ. At the edge's own wavevector, the next band lies 0.02 eV higher. Among the states within 0.1 eV of the edge, that vertical distance falls to zero.", "HSE06 puts the conduction bottom at Γ, so the electrons' masses may differ from these."]}, "run_times": {"this_property": ["r²SCAN+rVV10 single point with band energies, 2 runs (10 atoms, 25 k-points): 7 s (bands at 2 k-points) and 23 s (bands at 30 k-points) on 4 vCPUs (Intel Xeon).", "r²SCAN+rVV10 single point with band energies, 4 runs (10 atoms, 25 k-points): from 7 s (bands at 203 k-points) to 23 s (bands at 320 k-points) on 16 vCPUs, summing to 63 s.", "BoltzTraP2, band interpolation and Boltzmann transport (10 atoms, 4 bands, 371 irreducible k-points): 4 s on 4 vCPUs (AMD EPYC).", "Together these used 19 vCPU-minutes."]}}